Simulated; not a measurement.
{"formula": "LaCuSn", "space_group": "P6_3/mmc", "property": "Seebeck coefficient against doping and temperature", "of": {"carriers": "electrons"}, "method": {"name": "Boltzmann equation at a constant relaxation time, on r²SCAN's bands with spin–orbit coupling", "program": "The DFT code and BoltzTraP2 26.3.1", "known_error": "In our tests on six undoped semimetals at 300 K, it had the wrong sign in four, and missed the measured coefficients by 9 to 177 μV/K. In later tests with the DFT code on ScAs and WSi₂, whose bands overlap by over 1 eV, it had the right signs, and missed their small coefficients by up to 7 μV/K. Our only test on a doped crystal whose bands overlap by over 0.1 eV in r²SCAN was Cu₃SbSe₄, which is really a semiconductor, and there it missed measured coefficients by up to 340 μV/K. Our checks add no k-points between the lines that a note describes, so a value can occasionally be off by several times what they show, above all where many bands cross near an edge, as in a supercell."}, "notes": ["Each mass is that of one parabolic band with as many electrons and the same conductivity or Seebeck coefficient. Those are of the electrons alone, and count the undoped crystal's own among them.", "The values without an axis are for grains of all orientations side by side.", "While one sign of carrier conducts, the coefficient depends on how the relaxation time changes with energy, and not on its length. The second set of values has scattering in proportion to the density of states, which in doped crystals missed measurements by more, nearly always falling short, and sometimes had the wrong sign. Among undoped semimetals it had the measured sign in CoSi, NbP, NbAs, TaAs and ScAs, but on r²SCAN's bands not in Fe₂VAl.", "Doping only moves the Fermi level in the static crystal's bands, which is crude at 10²¹ per cm³. Phonon drag and polarons are left out, and whether the crystal can be so doped or so heated isn't calculated."], "caution": "Some of these results are doubtful; see the notes after them.", "values": {"net_doping_per_cm3": [1e+18, 1e+19, 1e+20, 1e+21], "seebeck_coefficient_microvolt_per_K": {"300 K": [-12, -12, -12, -10], "600 K": [-21, -21, -22, -28], "900 K": [-23, -24, -26, -39]}, "seebeck_coefficient_with_scattering_by_density_of_states_microvolt_per_K": {"300 K": [12, 12, 14, 46], "600 K": [27, 27, 29, 54], "900 K": [32, 32, 34, 51]}, "seebeck_coefficient_by_axis_microvolt_per_K": {"a": {"300 K": [-15, -15, -15, -9], "600 K": [-24, -24, -24, -23], "900 K": [-25, -25, -26, -32]}, "c": {"300 K": [10, 10, 9, -18], "600 K": [4, 3, -2, -61], "900 K": [-15, -16, -22, -79]}}, "conductivity_over_relaxation_time_1e18_per_ohm_m_s": {"300 K": [78, 78, 80, 92], "600 K": [77, 77, 79, 90], "900 K": [78, 78, 79, 89]}, "conductivity_over_relaxation_time_by_axis_1e18_per_ohm_m_s": {"a": {"300 K": [100, 100, 110, 130], "600 K": [100, 100, 100, 120], "900 K": [100, 100, 100, 110]}, "c": {"300 K": [27, 27, 27, 25], "600 K": [29, 29, 29, 31], "900 K": [34, 34, 34, 39]}}, "undoped_seebeck_coefficient_microvolt_per_K": {"300 K": -12, "600 K": -21, "900 K": -23}, "undoped_seebeck_coefficient_with_scattering_by_density_of_states_microvolt_per_K": {"300 K": 12, "600 K": 27, "900 K": 32}, "undoped_seebeck_coefficient_by_axis_microvolt_per_K": {"a": {"300 K": -15, "600 K": -24, "900 K": -25}, "c": {"300 K": 10, "600 K": 4, "900 K": -15}}, "undoped_conductivity_over_relaxation_time_1e18_per_ohm_m_s": {"300 K": 78, "600 K": 77, "900 K": 78}, "undoped_conductivity_over_relaxation_time_by_axis_1e18_per_ohm_m_s": {"a": {"300 K": 100, "600 K": 100, "900 K": 100}, "c": {"300 K": 27, "600 K": 29, "900 K": 34}}, "undoped_carriers_of_each_sign_per_cm3": {"300 K": 4.5e+20, "600 K": 5.1e+20, "900 K": 6.3e+20}, "fermi_level_above_the_conduction_band_bottom_eV": {"300 K": [0.19, 0.19, 0.2, 0.3], "600 K": [0.17, 0.17, 0.18, 0.27], "900 K": [0.14, 0.14, 0.15, 0.23]}, "conductivity_mass_in_electron_masses": {"300 K": [0.33, 0.33, 0.35, 0.55], "600 K": [0.41, 0.41, 0.43, 0.63], "900 K": [0.56, 0.56, 0.58, 0.75]}, "seebeck_mass_in_electron_masses": {"300 K": [0.94, 0.94, 0.94, 1.0], "600 K": [1.1, 1.1, 1.1, 1.4], "900 K": [1.4, 1.4, 1.4, 1.7]}, "highest_power_factor_over_relaxation_time_1e10_W_per_m_K2_s": {"300 K": 1.2, "600 K": 6.9, "900 K": 13}, "doping_at_that_power_factor_per_cm3": {"300 K": 1e+17, "600 K": 1e+21, "900 K": 1e+21}, "seebeck_coefficient_at_that_power_factor_microvolt_per_K": {"300 K": -12, "600 K": -28, "900 K": -39}, "overlap_of_these_bands_eV": 0.8}, "structure": {"cell": {"a": 4.559, "c": 8.394}, "sites": [["La", "2a", 0, 0, 0], ["Cu", "2c", "1/3", "2/3", 0.25], ["Sn", "2d", "1/3", "2/3", 0.75]], "relaxed_in": "r²SCAN", "starting_structure": "a calculated one from the Materials Project"}, "ground_state": {"method": "r²SCAN", "program": "dft", "energy_above_hull_meV_per_atom": 0, "magnetic_order": "none"}, "notes_on_the_results": {"notes": ["The undoped crystal's own electrons and holes change the coefficient by 10 μV/K or more up to 10²¹ per cm³ at 300 K, up to 10²¹ at 600 K and up to 10²¹ at 900 K, and the second set's often at heavier doping and lower temperature too. Those values hang on the overlap, and on giving electrons and holes the same relaxation time. r²SCAN can close a real gap. HSE06 gives these bands no gap.", "The bands have an overlap of 0.80 eV, against an overlap of 0.83 eV without spin–orbit coupling. A narrow gap or an overlap can change much with the method, and these results with it. r²SCAN puts empty f bands too low and filled ones too high, so these results would be unreliable if the narrow f bands of La lay near a band edge, which this calculation doesn't tell.", "Within 0.3 eV of their bottom, the conduction bands have minima at M (3 valleys). Valleys with a barrier of under 15 meV between them count as one. Where two bands cross, the interpolation can make the crossing look like a valley.", "The sums count the calculated bands' states within 1.2 eV of the band edges, with BoltzTraP2's limit on the Fermi function's argument (fd._FD_XMAX) set to 60. For the second set, our script finds the mean squared velocity at each energy in bins of 0.005 meV, on up to eight randomly shifted k-meshes.", "BoltzTraP2 interpolated the bands from 2,802 k-points that symmetry leaves distinct, and misses further points in and around the overlap by about 1 meV. The crystal's lattice planes lie up to 8.4 Å apart, so each k-point near a band edge was put on a line of 20 across the zone, at right angles to those planes. As a check, the sums were repeated with lines of half as many, and with a Fourier series that is smoother from one line to the next, and on a coarser mesh of the interpolated bands, each time with other random shifts. That changes the given tables of Seebeck coefficients and conductivities by 3% or less, with a coefficient's size taken as at least 86 μV/K and at most 500.", "If the real crystal has a gap, even HSE06 may leave it too narrow or closed, since the structure was relaxed without one, which can move the bonds that set it.", "The undoped values hang on the overlap, and the coefficient above all on the assumption that electrons and holes have the same relaxation time. At 300, 600 and 900 K the two sets disagree even in its sign, so the bands alone don't settle it.", "The highest power factor is sought among the dopings of 10¹⁷ to 10²¹ per cm³ that give the coefficient the carriers' own sign, and leave the Fermi level within 0.5 eV of the overlap. At 300, 600 and 900 K it is still rising at one of those limits. At 300, 600 and 900 K its coefficient is under 100 μV/K in size, so the carriers' own conduction of heat would leave a poor thermoelectric.", "The remaining notes are on the crystal's structure and ground state.", "Learned potentials relaxed some other structures of this formula and put them higher, and DFT didn't calculate them, so one may still be lower."]}, "run_times": {"this_property": ["r²SCAN+SOC single point with band energies, 4 runs (6 atoms, 405 k-points): from 11 s (bands at 30 k-points) to 31 s (bands at 248 k-points) on 16 vCPUs (AMD EPYC), summing to 93 s.", "r²SCAN+SOC single point with band energies, 9 runs (6 atoms, 405 k-points): from 1.8 min (bands at 237 k-points) to 3.8 min (bands at 238 k-points) on 4 vCPUs (Intel Xeon), summing to 21 min.", "BoltzTraP2, band interpolation and Boltzmann transport, 4 runs (6 atoms, 13 bands): from 94 s to 5.6 min (both of those: 2,802 irreducible k-points) on 4 vCPUs (AMD EPYC), summing to 15 min.", "BoltzTraP2, band interpolation and search for valleys (6 atoms, 13 bands, 673 irreducible k-points): 34 s on 4 vCPUs (Intel Xeon).", "Together these used 2.8 vCPU-hours."]}}